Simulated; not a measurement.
{"formula": "ZrTi2Pd4P4", "space_group": "Pm", "property": "Bader charges", "method": {"name": "r²SCAN, with Bader's analysis of the density", "program": "our DFT code", "known_error": "In our tests on over 100 crystals, our DFT code's and VASP's mean charges of an element differed by 0.01 e in the median, and by about 0.3 e at most, in perchlorates, where our DFT code's match a calculation with all the electrons."}, "notes": ["Sites are numbered by element in the order of the structure's list, and are given only where an element's atoms differ by 0.05 e or more.", "A Bader charge is not an oxidation state: in a salt it's usually smaller, and in an alloy it also counts how the atoms share the space.", "Our own script averages the atoms' charges, and gives any maximum of the density on a bond between two like atoms of a non-metal or metalloid to those atoms.", "Electrons between the atoms, as in an electride, count as an atom's unless the density has a maximum there."], "structure": {"cell": {"a": 6.299, "b": 3.743, "c": 7.376, "beta": 90.88}, "sites": [["Zr", "1a", 0, 0, 0], ["Ti", "1b", 0.0747, 0.5, 0.3684], ["Ti", "1b", 0.5709, 0.5, 0.5079], ["Pd", "1a", 0.3908, 0, 0.2465], ["Pd", "1a", 0.8948, 0, 0.6219], ["Pd", "1b", 0.191, 0.5, 0.7435], ["Pd", "1b", 0.6782, 0.5, 0.116], ["P", "1a", 0.3007, 0, 0.5581], ["P", "1a", 0.7889, 0, 0.3145], ["P", "1b", 0.2823, 0.5, 0.0666], ["P", "1b", 0.7627, 0.5, 0.7993]], "relaxed_in": "r²SCAN", "starting_structure": "a calculated one from the Open Quantum Materials Database"}, "values": {"mean_charges_e": {"Zr": 1.77, "Ti": 1.52, "Pd": -0.36, "P": -0.84}, "charges_of_unlike_sites_e": {"Pd1": -0.4, "Pd2": -0.43, "Pd3": -0.3, "Pd4": -0.31, "P1": -0.84, "P2": -1.03, "P3": -0.83, "P4": -0.66}, "mean_basin_volumes_Å3": {"Zr": 12.9, "Ti": 10.1, "Pd": 17.0, "P": 18.2}}, "ground_state": {"method": "r²SCAN", "program": "our DFT code", "energy_above_hull_meV_per_atom": 31, "magnetic_order": "none"}, "run_times": {"this_property": ["Our DFT code, r²SCAN single point with Bader charges (11 atoms, 500 k-points): 23 s on 16 vCPUs (AMD EPYC)."]}}